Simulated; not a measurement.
{"formula": "Ag2RhF6", "space_group": "P4_2/mnm", "property": "relaxed structure and formation energy", "method": {"name": "r²SCAN", "program": "dft", "known_error": "On oxides and halides in our tests, it missed measured formation enthalpies by 0.07 eV per atom and volumes by 1% on average. Its competing phases and elements may have used any of our builds. Put on one zero, their energies agreed within 0.13 meV per atom in nine of ten, but about one magnetic run in fifty ended in another state."}, "notes": ["The hull is built from a list of measured and predicted phases of these elements, in the same method. Most of those were relaxed by a learned potential and then loosely by DFT, which in a few left the potential's cell as it was.", "In our tests the cohesive energies of 22 transition metals missed by 0.4 eV per atom on average, and a compound carries its elements' errors in proportion.", "The states at the Fermi level are averaged over about 0.1 eV.", "A label such as F1 counts that element's sites, in the structure's order.", "The formation energy is relative to fcc Ag, fcc Rh and F₂ molecules.", "Our list of phases has no other structure of this formula, so none was compared.", "Without a U, r²SCAN can turn an insulating oxide or halide with moments into a metal.", "The calculation leaves out spin–orbit coupling, which is strong on Rh, and can change or remove the moments, and with them the order and any gap.", "r²SCAN can give a metal moments that are too large, or that the real one lacks, and can choose the wrong order."], "caution": "Some of these results are doubtful; see the notes after them.", "values": {"formation_energy_eV_per_atom": -1.543, "energy_above_hull_meV_per_atom": 0, "cohesive_energy_eV_per_atom": 3.37, "band_gap_eV": 0.0, "states_at_fermi_level_per_eV_per_atom": 0.66, "unenhanced_sommerfeld_coefficient_mJ_per_K2_per_mol_of_atoms": 1.56, "density_g_per_cm3": 5.38, "volume_Å3_per_atom": 14.84, "magnetic_order": "ferromagnetic", "kind_of_order_is_decided_in_this_method": true, "net_moment_μB_per_formula_unit": 1.0, "dimensions_of_bonding": 3, "is_polar": false, "nearest_neighbours_Å": {"Rh–F": 1.94, "Ag–F": 2.3}, "neighbours": {"Ag": "6 F (2 at 2.30, 2 at 2.36 and 2 at 2.42 Å) [AgF₆ octahedron, angles 65 to 104°]", "Rh": "6 F (2 at 1.94 and 4 at 1.96 Å) [RhF₆ octahedron, angles 83 to 97°]", "F1": "1 Rh at 1.94 Å and 2 Ag at 2.36 Å", "F2": "1 Rh at 1.96 Å and 2 Ag at 2.30 and 2.42 Å"}, "shortest_distances_of_other_pairs_Å": {"Ag–Ag": 3.4, "Ag–Rh": 3.51}, "lowest_mixture_of_other_formulas": [{"formula": "Ag6RhF12", "space_group": "R-3", "share_of_atoms": 0.704, "formation_energy_eV_per_atom": -1.413, "structure_is_from": "Alexandria"}, {"formula": "RhF3", "space_group": "R-3c", "share_of_atoms": 0.296, "formation_energy_eV_per_atom": -1.811, "structure_is_from": "the Materials Project"}], "energy_above_that_mixture_meV_per_atom": -12}, "structure": {"cell": {"a": 5.062, "c": 10.425}, "sites": [["Ag", "4e", 0, 0, 0.3369], ["Rh", "2a", 0, 0, 0], ["F", "4f", 0.2708, 0.2708, 0], ["F", "8j", 0.3196, 0.3196, 0.3592]], "relaxed_in": "r²SCAN", "before_relaxation": {"source": "a calculated one from the Open Quantum Materials Database", "space_group": "P4_2/mnm", "cell": {"a": 4.953, "c": 10.389}, "sites": [["Ag", "4e", 0, 0, 0.3348], ["Rh", "2a", 0, 0, 0], ["F", "4f", 0.28, 0.28, 0], ["F", "8j", 0.3173, 0.3173, 0.355]]}}, "notes_on_the_results": {"notes": ["A learned potential took the relaxation's first steps, and DFT finished it. Its relaxation looked for no distortion of lower symmetry, except any that an order of spins or orbitals brings. A separate calculation of its harmonic phonons, in the same method, gave an imaginary mode. That may mean that the crystal would distort at 0 K, but in a metal or a magnet it can also be only an error of that calculation. These values are for the structure as given.", "Through its 6 F, Ag shares edges with 1 Ag and 1 Rh, and corners with 4 Ag (Ag–F–Ag 116°) and 4 Rh. Through its 6 F, Rh shares edges with 2 Ag, and corners with 8 Ag.", "The relaxed crystal is itself among the listed phases, one from OQMD."]}, "run_times": {"relaxation_and_ground_state": ["The learned potential PET-MAD, first guess at the structure, which DFT may not use (18 atoms): 12 s on 4 vCPUs (AMD EPYC).", "r²SCAN single point, 5 runs (18 atoms): from 9 s (100 k-points, light settings) to 20 s (100 k-points, spin-polarised, light settings) on 4 vCPUs (AMD EPYC), summing to 86 s.", "r²SCAN single point, 12 runs (spin-polarised): from 9 s (18 atoms, 100 k-points, light settings) to 62 s (36 atoms, 200 k-points) on 16 vCPUs (AMD EPYC), summing to 5.1 min.", "r²SCAN relaxation, 3 runs (spin-polarised): from 21 s (18 atoms, 144 k-points, 5 steps) to 61 s (36 atoms, 72 k-points, 7 steps) on 16 vCPUs (AMD EPYC), summing to 1.9 min.", "r²SCAN single point with band energies, 2 runs (18 atoms, 400 k-points, spin-polarised): 21 s (bands at 11 k-points) and 33 s (bands at 108 k-points) on 16 vCPUs (AMD EPYC).", "Together these used 2.2 vCPU-hours."]}}